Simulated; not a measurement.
{"formula": "Rb3NpPu3S8", "space_group": "R-3m", "property": "magnetic ordering temperature, exchange couplings and magnons", "method": {"name": "r²SCAN+rVV10 fit to collinear orders' energies, with a classical Monte Carlo", "program": "The DFT code and UppASD 6.0.2", "known_error": "Our tests had too few crystals with such spins to give its error."}, "notes": ["These values belong to the calculated collinear order, which may well not be the real one, and another order would have others.", "The couplings are from the energies of collinear orders, with the relaxed crystal held. 19 runs were made, in cells of up to 30 atoms. The k-meshes have 24 to 50 points.", "The Curie–Weiss temperature is much rougher than an ordering temperature, and can have the wrong sign where couplings compete.", "The remaining notes are on the crystal's structure and ground state.", "A partly filled 5f shell has several states in r²SCAN, and a calculation can end in one that is up to 0.1 eV per atom above the lowest, with another gap and another ranking of the magnetic orders.", "The ground state's moments on neptunium and plutonium are the spins alone, without the orbital moments that spin–orbit coupling brings. The real moments on neptunium and plutonium, and their order, may be quite different, or they may vanish.", "r²SCAN puts the filled 5f levels of neptunium and plutonium too high and the empty ones too low, so the real gap may be much wider than r²SCAN's.", "With spin–orbit coupling a gap in r²SCAN+rVV10 is usually too narrow, so it needn't be nearer the real one than the gap without.", "r²SCAN+rVV10 can choose the wrong magnetic order, or give one to a crystal that really has none."], "caution": "Some of these results are doubtful; see the notes after them.", "structure": {"cell": {"a": 8.229, "c": 22.963}, "sites": [["Rb", "9d", 0.5, 0, 0.5], ["Np", "3a", 0, 0, 0], ["Pu", "9e", 0.5, 0, 0], ["S", "6c", 0, 0, 0.269], ["S", "18h", 0.1617, 0.8383, 0.0627]], "relaxed_in": "r²SCAN+rVV10", "starting_structure": "a calculated one from the Alexandria database"}, "values": {"curie_temperature_K": null}, "ground_state": {"method": "r²SCAN+rVV10", "program": "dft", "energy_above_hull_meV_per_atom": 0, "magnetic_order": "ferromagnetic", "kind_of_order_is_decided_in_this_method": false}, "notes_on_the_results": {"notes": ["The fit is too poor for any of the figures below to be given as a value. Such a misfit comes from couplings of more than two spins, from orbitals that are filled differently in different orders, or from longer couplings than could be fitted.", "They are fitted to E = −Σ J e·e over pairs of unit vectors, so a positive J favours parallel spins. There are 7 couplings, out to 8.2 Å, which take in those of longer bonds. Of the couplings, 3 are too small to tell from none, and taken as none. The fit has no separate term for 2 bonds within that reach, the shortest at 8.23 Å, so their couplings are either missing or taken in by others. The fit misses the energies by 10 meV per spin, where those energies span 66 meV per spin. The spins are Np 3.0 and Pu 5.0 μB, by the orders' net moments. Spin–orbit coupling is left out, and the functional describes the f moments of Np and Pu badly, so what follows may be far from the truth.", "The chief couplings in meV, each with the first atom's number of such neighbours: Np–Pu +6.9 (6 at 4.11 Å); Pu–Pu +10.1 (4 at 4.11 Å), +11.2 (4 at 7.13 Å); Np–Np −15.5 (6 at 8.23 Å).", "All of one atom's couplings add up to: Np −51.3, Pu +99.2 meV.", "Cooled in UppASD, the model ends in a spiral or canted state, 8.8 meV per spin below this order. That gain is 22.3% of the cooled state's energy. In that state the Np–Pu pairs at 4.11 Å that are parallel in this order have a mean cosine of +0.34, and the Np–Np pairs at 8.23 Å that are parallel in this order have a mean cosine of −0.37. The gain is under twice what the fit misses its own energies by, so it doesn't show which state is really lower.", "In a classical Monte Carlo (UppASD) the cooled state orders at 194 K, against 342 K in mean field. That state isn't the collinear order that was calculated. In one direction its order has next to no stiffness, since its layers or chains are hardly coupled or since couplings cancel, and a lone layer or chain of such spins never quite orders. So the Monte Carlo's figure is only an estimate: the temperature at which the order spreads across the finite sample that was simulated, or across one of its layers. Whether and where the real crystal orders would depend on its anisotropy and on quantum fluctuations, which are left out. The Curie–Weiss temperature is +314 K for these classical spins.", "With the same couplings, quantum spins that all had one S would have mean-field and Curie–Weiss temperatures (S + 1)/S times as large as these classical ones. But the model's moments differ in size, and if the real spins do too, no such factor holds.", "The remaining notes are on the crystal's structure and ground state.", "The magnetic order is undecided, since the lowest states are too close to rank with confidence."]}, "run_times": {"this_property": ["r²SCAN+rVV10 single point, 2 runs (15 atoms, 50 k-points, spin-polarised): 4.0 to 4.3 min each on 4 vCPUs (AMD EPYC).", "r²SCAN+rVV10 single point, 17 runs (spin-polarised): from 85 s (30 atoms, 25 k-points) to 21 min (30 atoms, 24 k-points) on 16 vCPUs, summing to 1.9 h.", "UppASD, classical Heisenberg Monte Carlo temperature scan with the model's ground state (4 spins and 21 couplings per cell, supercells of some thousands of spins): 54 s on 16 vCPUs (AMD EPYC).", "Together these used 31 vCPU-hours."]}}